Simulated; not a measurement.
{"formula": "K3Y2ScS6", "space_group": "C2/m", "property": "orbital make-up of the electronic states", "method": {"name": "r²SCAN+rVV10, with Löwdin's projections of the states", "program": "our DFT code", "known_error": "In our tests on 61 crystals, our DFT code and VASP agreed within 0.05 eV on a centre and 1 point on a share nine times in ten, but another choice of orbitals often changes a share by 10 to 60% of itself, and typically moves a centre by 0.1 eV, or by 0.3 for an early metal's d and 0.7 for a metal's p."}, "notes": ["Our DFT code projects the states on free atoms' orbitals, made orthogonal by Löwdin's method, and our own script averages over energy, so counts and shares are approximate.", "A shell's centre is the mean energy of the middle 80% of its filled states, over all its element's atoms, and its marks are the means around their 10% and 90% points. Its count includes its share of the bonds, so a formally empty shell has one too.", "Energies are from the valence-band top, and states are counted down to −17 eV. A shell may have gaps between its marks, so its centre is a mean and needn't be a level. Weight in a distant band can pull a mark far out, and the centre too.", "The shares of the highest filled and the lowest empty state are means over any states that are degenerate with them. Those within 0.3 eV can differ, since a flatter band nearby can outweigh that state.", "The rest of the states lies in shells that aren't named, such as most elements' outer s, or in no orbital, as between the atoms. Most metals' empty p shells aren't projected on, so their neighbours' counts and shares take in part of that weight.", "The d shells of Y and Sc are wide enough to take in part of the neighbours' states, so their weight in the filled states can be too high.", "The remaining notes are on the crystal's structure and ground state.", "The gap in r²SCAN+rVV10 is typically 20 to 30% too narrow, by our tests."], "values": {"filled_shells": {"K 3p": {"electrons_per_atom": 6.0, "centre_eV": -12.85, "lower_mark_eV": -13.1, "upper_mark_eV": -12.4}, "Y 4d": {"electrons_per_atom": 1.8, "centre_eV": null, "lower_mark_eV": null, "upper_mark_eV": -1.2}, "Sc 3d": {"electrons_per_atom": 1.5, "centre_eV": null, "lower_mark_eV": null, "upper_mark_eV": -1.2}, "S 3p": {"electrons_per_atom": 5.0, "centre_eV": -1.56, "lower_mark_eV": -2.7, "upper_mark_eV": -0.6}}, "shares_within_0.3_eV_of_the_valence_band_top_percent": {"S 3p": 96, "Y 4d": 2, "Sc 3d": 1, "the rest": 2}, "shares_within_0.3_eV_of_the_conduction_band_bottom_percent": {"Y 4d": 39, "Sc 3d": 39, "S 3p": 8, "the rest": 15}, "shares_of_the_highest_filled_state_percent": {"S 3p": 99, "the rest": 1}, "shares_of_the_lowest_empty_state_percent": {"Y 4d": 42, "Sc 3d": 35, "S 3p": 6, "the rest": 17}}, "structure": {"cell": {"a": 6.85, "b": 11.867, "c": 7.606, "beta": 107.5}, "sites": [["K", "2a", 0, 0, 0], ["K", "4g", 0, 0.3313, 0], ["Y", "4h", 0, 0.1664, 0.5], ["Sc", "2d", 0, 0.5, 0.5], ["S", "4i", 0.2461, 0, 0.7012], ["S", "8j", 0.2275, 0.3394, 0.7007]], "relaxed_in": "r²SCAN+rVV10", "starting_structure": "a calculated one from the Alexandria database"}, "ground_state": {"method": "r²SCAN+rVV10", "program": "our DFT code", "energy_above_hull_meV_per_atom": 8, "magnetic_order": "none"}, "notes_on_the_results": {"notes": ["Part of Y 4d lies far down, among the s bands, which pull its lower mark down to −11.2 eV, and can pull its centre too, which comes out at −2.98 eV, so neither is given as a value.", "Part of Sc 3d lies far down, among the s bands, which pull its lower mark down to −7.9 eV, and can pull its centre too, which comes out at −2.07 eV, so neither is given as a value.", "The highest energy at which K 3p holds most of the states is −12.65 eV, and the next band begins 0.60 eV above that."]}, "run_times": {"this_property": ["Our DFT code, r²SCAN+rVV10 single point with density of states (12 atoms, 100 k-points, 800-point k-mesh for the density of states): 42 s on 16 vCPUs (Intel Xeon)."]}}